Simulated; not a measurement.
{"formula": "MgTiN2", "space_group": "Pnma", "property": "Seebeck coefficient against doping and temperature", "of": {"carriers": "holes"}, "method": {"name": "Boltzmann equation at a constant relaxation time, on r²SCAN's bands with spin–orbit coupling", "program": "The DFT code and BoltzTraP2 26.3.1", "known_error": "In our tests on 18 doped crystals with gaps under 1 eV in r²SCAN, it missed 76 measured coefficients by 24 μV/K in the median, and nine in ten by under 100."}, "notes": ["BoltzTraP2 interpolated the bands from 203 k-points that symmetry leaves distinct, and misses further points near the edges by about 1 meV.", "Each mass is that of one parabolic band with as many holes and the same conductivity or Seebeck coefficient. Those are of the holes alone, and count the undoped crystal's own among them.", "The values without an axis are for grains of all orientations side by side.", "While one sign of carrier conducts, the coefficient depends on how the relaxation time changes with energy, and not on its length. The second set of values has scattering in proportion to the density of states, which in doped crystals missed measurements by more, nearly always falling short, and sometimes had the wrong sign.", "The highest power factor is sought among the dopings of 10¹⁷ to 10²¹ per cm³ that give the coefficient the carriers' own sign, and leave the Fermi level within 0.5 eV of the gap.", "Doping only moves the Fermi level in the static crystal's bands, which is crude at 10²¹ per cm³. Phonon drag and polarons are left out, and whether the crystal can be so doped or so heated isn't calculated."], "caution": "Some of these results are doubtful; see the notes after them.", "values": {"net_doping_per_cm3": [1e+18, 1e+19, 1e+20, 1e+21], "seebeck_coefficient_microvolt_per_K": {"300 K": [400, 210, 68, null], "600 K": [492, 297, 125, null], "900 K": [507, 351, 169, null]}, "seebeck_coefficient_with_scattering_by_density_of_states_microvolt_per_K": {"300 K": [348, 164, 40, null], "600 K": [439, 245, 82, null], "900 K": [476, 295, 117, null]}, "seebeck_coefficient_by_axis_microvolt_per_K": {"a": {"300 K": [399, 209, 68, null], "600 K": [491, 296, 124, null], "900 K": [503, 349, 167, null]}, "b": {"300 K": [401, 211, 69, null], "600 K": [494, 298, 126, null], "900 K": [504, 353, 171, null]}, "c": {"300 K": [398, 208, 66, null], "600 K": [489, 294, 122, null], "900 K": [520, 347, 165, null]}}, "conductivity_over_relaxation_time_1e18_per_ohm_m_s": {"300 K": [0.068, 0.68, 6.3, null], "600 K": [0.065, 0.64, 6.1, null], "900 K": [0.066, 0.61, 5.8, null]}, "conductivity_over_relaxation_time_by_axis_1e18_per_ohm_m_s": {"a": {"300 K": [0.034, 0.33, 3.1, null], "600 K": [0.032, 0.32, 3.0, null], "900 K": [0.032, 0.3, 2.8, null]}, "b": {"300 K": [0.13, 1.3, 12, null], "600 K": [0.12, 1.2, 12, null], "900 K": [0.13, 1.2, 11, null]}, "c": {"300 K": [0.041, 0.41, 3.7, null], "600 K": [0.038, 0.38, 3.5, null], "900 K": [0.038, 0.36, 3.3, null]}}, "undoped_seebeck_coefficient_microvolt_per_K": {"600 K": 225, "900 K": 165}, "undoped_seebeck_coefficient_with_scattering_by_density_of_states_microvolt_per_K": {"600 K": 614, "900 K": 430}, "undoped_seebeck_coefficient_by_axis_microvolt_per_K": {"a": {"600 K": 184, "900 K": 146}, "b": {"600 K": 162, "900 K": 126}, "c": {"600 K": 539, "900 K": 348}}, "undoped_conductivity_over_relaxation_time_1e18_per_ohm_m_s": {"600 K": 0.00061, "900 K": 0.022}, "undoped_conductivity_over_relaxation_time_by_axis_1e18_per_ohm_m_s": {"a": {"600 K": 0.00031, "900 K": 0.011}, "b": {"600 K": 0.0012, "900 K": 0.044}, "c": {"600 K": 0.00029, "900 K": 0.011}}, "undoped_carriers_of_each_sign_per_cm3": {"600 K": 6100000000000000.0, "900 K": 2.3e+17}, "fermi_level_below_the_valence_band_top_eV": {"300 K": [-0.05, 0.01, 0.15, null], "600 K": [-0.17, -0.04, 0.13, null], "900 K": [-0.3, -0.12, 0.11, null]}, "conductivity_mass_in_electron_masses": {"300 K": [0.41, 0.42, 0.45, null], "600 K": [0.43, 0.44, 0.46, null], "900 K": [0.46, 0.46, 0.48, null]}, "seebeck_mass_in_electron_masses": {"300 K": [0.48, 0.49, 0.5, null], "600 K": [0.5, 0.5, 0.51, null], "900 K": [0.51, 0.51, 0.52, null]}, "highest_power_factor_over_relaxation_time_1e10_W_per_m_K2_s": {"300 K": 3.4, "600 K": 9.5, "900 K": 17}, "doping_at_that_power_factor_per_cm3": {"300 K": 3e+19, "600 K": 9e+19, "900 K": 2e+20}, "seebeck_coefficient_at_that_power_factor_microvolt_per_K": {"300 K": 130, "600 K": 132, "900 K": 136}, "gap_of_these_bands_eV": 0.93}, "structure": {"cell": {"a": 6.073, "b": 4.258, "c": 7.077}, "sites": [["Mg", "4c", 0.0839, 0.25, 0.1198], ["Ti", "4c", 0.0772, 0.25, 0.6282], ["N", "4c", 0.4031, 0.25, 0.64], ["N", "4c", 0.4294, 0.25, 0.1117]], "relaxed_in": "r²SCAN", "starting_structure": "a calculated one from the Materials Project"}, "ground_state": {"method": "r²SCAN", "program": "dft", "energy_above_hull_meV_per_atom": 36, "magnetic_order": "none"}, "notes_on_the_results": {"notes": ["The undoped crystal's own electrons and holes change the coefficient by 10 μV/K or more up to 10¹⁸ per cm³ at 900 K, and the second set's often at heavier doping and lower temperature too. Those values hang on the gap, and on giving electrons and holes the same relaxation time. r²SCAN usually makes a gap too narrow. HSE06 gives these bands a gap of 1.65 eV.", "The bands have a gap of 0.93 eV, against a gap of 0.93 eV without spin–orbit coupling.", "Within 0.3 eV of their top, the valence bands have maxima at Γ (one valley).", "The undoped values hang on the gap, and the coefficient above all on the assumption that electrons and holes have the same relaxation time. At 600 K they hold only for a perfect crystal, since a real one's defects can outnumber so few carriers. At 300 K the gap is too wide for the sums to give them.", "A null Seebeck coefficient at one doping is where the Fermi level would lie over 0.5 eV beyond the gap, which wasn't calculated.", "The remaining notes are on the crystal's structure and ground state.", "The crystal lies 36 meV per atom above another structure of this formula, one from the Materials Project in space group R-3m.", "At its size, the gap in r²SCAN is typically 20 to 40% too narrow, by our tests, and can be under half the real one."]}, "run_times": {"this_property": ["r²SCAN+SOC single point with band energies, 3 runs (16 atoms, 96 k-points): from 17 s (bands at 48 k-points) to 23 s (bands at 97 k-points) on 16 vCPUs (AMD EPYC), summing to 61 s.", "BoltzTraP2, band interpolation and Boltzmann transport (16 atoms, 8 bands, 203 irreducible k-points): 3 s on 4 vCPUs (Intel Xeon).", "BoltzTraP2, band interpolation and search for valleys (16 atoms, 8 bands, 203 irreducible k-points): 2 s on 4 vCPUs (Intel Xeon).", "Together these used 17 vCPU-minutes."]}}